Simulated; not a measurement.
{"title": "In(CH₃)₃(g) → In(CH₃)₂* + CH₃*, at two bonded surface atoms (bare Ga and bare Sb) on GaSb(110)", "sort": "dissociative adsorption", "process": "epitaxy on GaSb from the vapour, or its doping, pretreatment or contamination", "equation": "In(CH₃)₃(g) → In(CH₃)₂* + CH₃*", "surface": "GaSb(110): unreconstructed, and the face of cleavage rather than the usual one of growth. It is clean. The site is two bonded surface atoms (Ga and Sb), which are bare. In the equation, * marks a group on the surface.", "molecules": ["trimethylindium"], "series": [{"series": "dissociative adsorption, as the crystal changes (reaction: In(CH₃)₃(g) → In(CH₃)₂* + CH₃*; face: (110); cover of the other sites: none; site: two bonded surface atoms)", "what_changes": "the crystal", "here": "GaSb, at two bonded surface atoms (bare Ga and bare Sb)"}, {"series": "dissociative adsorption, as the reaction changes (crystal: GaSb; face: (110); cover of the other sites: none; at two bonded surface atoms (bare Ga and bare Sb))", "what_changes": "the reaction", "here": "In(CH₃)₃(g) → In(CH₃)₂* + CH₃*"}], "method": {"slab": "The slab has 5 atomic layers, and was built at the bulk's r²SCAN+rVV10 lattice constants. Its lowest layer is held, as is the underside's ending of H. The top's reconstruction and cover were chosen, and weren't tested against others. For this record DFT relaxed all but the 24 held atoms of the slab's 72 (Ga₃₀Sb₃₀H₁₂), in a periodic cell of 12.95 by 12.21 Å at 90° (1.58 nm²) that is 27.5 Å high.", "dft": "Plane-wave PAW DFT in our DFT code, with a cutoff of 510 eV (around which the plane waves fade out), a 2×2 mesh of k-points shifted from Γ by 0.5 and 0.5 of a step, Gaussian smearing of 0.02 eV and a dipole correction. Each gas is one molecule in a box, at the same cutoff. Structures were converged on r²SCAN+rVV10's own forces, to 0.03 eV/Å unless a doubt says otherwise, by our optimiser, in which a learned potential only chooses the next point. Each energy is then a single point with a search for lower electronic states, magnetic ones included. The values in HSE06-D3(BJ), rev-vdW-DF2, RPBE and ωB97M-V are such single points on r²SCAN+rVV10's structures, and not those methods' own minima or saddles. RPBE has no dispersion term, so can put a state that dispersion binds, as it does a large adsorbed molecule, far too high.", "search": "Paths were searched with the potential PET-MAD (PET-MAD-S 1.6, learned from r²SCAN without spin), with D3(BJ) added. From 2 choices of reacting atoms it relaxed 100 poses with the bonds half made, tried to climb from 14 of them to saddles, and drove the bonds from 10 other starts, and found 6 paths, repeats included. The choices were of these sorts: In(CH₃)₂ goes to the Ga atom and CH₃ to the Sb atom; In(CH₃)₂ goes to the Sb atom and CH₃ to the Ga atom. 2 of the lowest paths were then tried in DFT. The record gives one that runs downhill from the gas if there is one, and otherwise the lowest, preferring those without side reactions. A lower path, or another reaction altogether, may exist. Any barrier between the gas and the path's start wasn't searched for in DFT.", "zero_point_terms": "They are harmonic, from the vibrations of 19 atoms at and around the reacting bonds, with all the others held. Each is for r²SCAN+rVV10's own states, and needn't suit a method whose value is between others.", "warnings": "The optimiser's points go through the program's interface for dynamics, which can warn of a trajectory's energy whenever the search jumps to an unrelated structure. A real change of electronic state at a given structure shows against its single point, and is then listed as a doubt."}, "known_errors": ["This sort of step missed our check against measurements. Against 3 measured activation energies of hydrides' and HCl's sticking on Si(001) and Ge(001), with zero-point terms added and the lowest of our mechanisms for each, r²SCAN+rVV10 was off by 0.33 eV on average (98% of their mean size), and too low in each. On the same structures the error was 0.26 eV (77%) in HSE06-D3(BJ), 0.21 eV (62%) in rev-vdW-DF2, 0.19 eV (57%) in RPBE. An apparent activation energy of sticking is only a rough measure of the saddle's energy from the gas.", "In 94 random steps of this kind, a second search with two to four times the tries found a path more than 0.1 eV lower, or one with no barrier, in 6, where barriers averaged 1.0 eV. Six slower ones hadn't ended, and neither search can find a mechanism that wasn't among its routes.", "On our structures, mostly of non-metals, VASP's single points repeated 133 of r²SCAN+rVV10's barriers to 0.008 eV on average (1% of their mean size), and 159 reaction energies to 0.012 eV (1%). A finer k-mesh moved such values by under 0.01 eV on average (under 1%), and by 0.17 eV at most.", "Energies are electronic ones, extrapolated to no smearing, with no zero-point, thermal or entropy terms and no spin–orbit coupling. They hold for this slab and coverage, and the slab's size wasn't varied for this case."], "reacting_bonds": {"site_and_mechanism": "In(CH₃)₂ goes to the Sb atom and CH₃ to the Ga atom", "bonds_to_form": ["In73–Sb4", "C74–Ga8"], "bonds_to_break": ["In73–C74"]}, "outcome": "No barrier was found along this path. DFT followed it downhill to the reacted state. It starts 0.29 eV below the reactants apart, with the gas's nearest atom 3.6 Å from one of the surface's. The gas can also stay whole, as the adsorbed complex, and the barrier from that is unknown.", "values": [{"quantity": "barrier from the path's start to its end", "definition": "No saddle was found, in r²SCAN+rVV10. The other methods didn't test that.", "eV": {"r²SCAN+rVV10": 0.0}}, {"quantity": "adsorption energy", "definition": "The energy of the adsorbed complex less that of the reactants apart. It's negative where the gas binds, before it reacts. Only places near the reacting sites were searched.", "eV": {"r²SCAN+rVV10": -0.71, "HSE06-D3(BJ)": -0.88, "rev-vdW-DF2": -0.55, "RPBE": 0.3, "ωB97M-V": -0.79}, "agreement": "The slab's 4 methods with dispersion agree on the sign, and span 0.33 eV, or 46% of r²SCAN+rVV10's value. RPBE, without dispersion, has the opposite sign to r²SCAN+rVV10.", "zero_point_term_to_add_eV": {"r²SCAN+rVV10": 0.02}}, {"quantity": "reaction energy", "definition": "The energy of the path's end less that of the reactants apart. It's negative where the step releases energy. The product is the minimum in which this path ends, and may not be the lowest.", "eV": {"r²SCAN+rVV10": -1.68, "HSE06-D3(BJ)": -1.95, "rev-vdW-DF2": -1.38, "RPBE": -0.36, "ωB97M-V": -1.77}, "agreement": "The slab's 4 methods with dispersion agree on the sign, and span 0.57 eV, or 34% of r²SCAN+rVV10's value. RPBE, without dispersion, has the same sign as r²SCAN+rVV10.", "zero_point_term_to_add_eV": {"r²SCAN+rVV10": 0.06}}], "states": {"about": "All of these are r²SCAN+rVV10's, unless a key names another method. An atom's number is its place in the cell, and a bonded neighbour is any atom within about 1.3 times the sum of the covalent radii, which at a saddle can be a mere contact. Energies count from the surface before the step, with any arriving gas far away. A slab's gap and edges are those of the whole thin slab at its k-points, surface states and underside included, so they aren't the material's own. Those points omit Γ, so they can overstate even the slab's gap, and serve only to compare states. Where a molecule has no bound empty level, its LUMO is a state of its box. The dipole is the whole cell's, and is positive where its positive end is on top.", "in_order": [{"state": "the surface before the step", "is": "a minimum", "bonded_neighbours_Å": {"Sb4": "Ga7 2.63, Ga8 2.63, Ga16 2.67", "Ga8": "Sb20 2.61, Sb5 2.63, Sb4 2.63"}, "bader_charges_e": {"Sb4": -0.29, "Ga8": 0.33}, "gap_eV": {"r²SCAN+rVV10": 1.35, "HSE06-D3(BJ)": 1.69}, "band_edges_from_the_vacuum_eV": {"r²SCAN+rVV10": {"highest_filled": -5.06, "lowest_empty": -3.72}, "HSE06-D3(BJ)": {"highest_filled": -5.2, "lowest_empty": -3.51}}, "dipole_e_Å": 0.03}, {"state": "the arriving gas", "is": "a molecule of InC₃H₉", "lengths_Å": {"In73–C74": 2.17}, "bonded_neighbours_Å": {"In73": "C82 2.17, C78 2.17, C74 2.17", "C74": "H76 1.09, H77 1.09, H75 1.09, In73 2.17"}, "bader_charges_e": {"In73": 1.23, "C74": -0.38}, "homo_lumo_gap_eV": {"r²SCAN+rVV10": 4.76, "HSE06-D3(BJ)": 5.4}}, {"state": "the adsorbed complex", "is": "a minimum off the path, the lowest that was found with the gas whole, which may lie at another site", "energy_eV": -0.71, "lengths_Å": {"In73–C74": 2.19, "In73–Sb4": 3.27, "H85–Ga7": 2.66}, "bonded_neighbours_Å": {"Sb4": "Ga7 2.64, Ga8 2.64, Ga16 2.67, In73 3.27", "Ga7": "Sb19 2.62, Sb6 2.63, Sb4 2.64", "In73": "C78 2.17, C74 2.19, C82 2.19, Sb4 3.27", "C74": "H76 1.09, H75 1.09, H77 1.09, In73 2.19", "H85": "C82 1.09"}, "bader_charges_e": {"Sb4": -0.38, "Ga7": 0.38, "In73": 1.2, "C74": -0.4, "H85": -0.04, "sum over the atoms from the gas": -0.11}, "gap_eV": {"r²SCAN+rVV10": 1.38, "HSE06-D3(BJ)": 1.73}, "dipole_e_Å": 0.03}, {"state": "the path's start", "is": "no minimum, but the point from which DFT's free relaxation began, as the potential's search placed it", "energy_eV": -0.29, "lengths_Å": {"In73–Sb4": 4.59, "C74–Ga8": 4.34, "In73–C74": 2.17}}, {"state": "the path's end", "is": "a minimum", "energy_eV": -1.68, "lengths_Å": {"In73–Sb4": 2.83, "C74–Ga8": 1.98, "In73–C74": 5.43}, "bonded_neighbours_Å": {"Sb4": "Ga7 2.63, Ga16 2.66, Ga8 2.74, In73 2.83", "Ga8": "C74 1.98, Sb5 2.65, Sb20 2.66, Sb4 2.74", "In73": "C82 2.16, C78 2.17, Sb4 2.83", "C74": "H75 1.09, H77 1.09, H76 1.09, Ga8 1.98"}, "bader_charges_e": {"Sb4": -0.49, "Ga8": 0.68, "In73": 1.03, "C74": -0.39, "sum over the atoms from the gas": -0.11}, "gap_eV": {"r²SCAN+rVV10": 1.38, "HSE06-D3(BJ)": 1.73}, "dipole_e_Å": 0.32}]}, "structures": {"about": "Positions in Å of the reacting groups and the atoms that hold them, with the vacuum along +z. The slab is periodic in its plane, so two bonded atoms may be printed a cell apart. The minima and saddles are r²SCAN+rVV10's.", "the path's start": "Sb4 2.16 4.32 16.33; Sb5 6.48 4.29 16.30; Ga7 0.00 5.59 15.57; Ga8 4.33 5.60 15.57; Ga16 2.16 3.01 13.97; Sb20 4.32 7.57 13.86; In73 2.30 6.51 20.36; C74 4.15 7.33 19.54; H75 4.42 8.20 20.14; H76 4.97 6.61 19.60; H77 4.03 7.66 18.51; C78 2.40 5.22 22.10; H79 2.51 5.84 22.99; H80 1.50 4.63 22.21; H81 3.27 4.56 22.05; C82 0.37 7.20 19.63; H83 0.43 7.59 18.62; H84 -0.38 6.41 19.68; H85 0.04 8.01 20.28", "the path's end": "Sb4 2.22 4.48 16.00; Sb5 6.46 4.25 16.31; Ga7 -0.13 5.57 15.54; Ga8 4.49 6.01 16.14; Ga16 2.17 2.98 13.80; Sb20 4.33 7.49 13.93; In73 2.04 2.12 17.56; C74 4.27 7.08 17.79; H75 3.35 7.66 17.76; H76 4.24 6.41 18.66; H77 5.12 7.76 17.90; C78 3.98 1.42 18.22; H79 4.31 2.07 19.04; H80 3.93 0.39 18.57; H81 4.73 1.52 17.43; C82 0.10 1.44 18.22; H83 -0.24 2.13 18.99; H84 -0.64 1.47 17.42; H85 0.16 0.44 18.64"}, "run_times": ["relaxations with the learned potential PET-MAD and D3(BJ) (72 atoms): 19 s on 8 vCPUs (AMD EPYC).", "search for the step's paths with the learned potential PET-MAD and D3(BJ) (85 atoms): 1,872 s on 16 vCPUs (AMD EPYC).", "r²SCAN+rVV10 relaxation in our DFT code, with the learned potential PET-MAD choosing the steps, 3 runs (72 to 85 atoms): 143 to 982 s each on 16 vCPUs (Intel Xeon).", "r²SCAN+rVV10 single point in our DFT code, with a search for lower electronic states, 5 runs (72 to 85 atoms): 149 to 561 s each on 16 vCPUs (AMD EPYC, Intel Xeon).", "r²SCAN+rVV10 relaxation of a molecule in our DFT code, with the learned potential PET-MAD choosing the steps (13 atoms): 17 s on 8 vCPUs (AMD EPYC).", "r²SCAN+rVV10 single point of a molecule in our DFT code, with a search for lower electronic states (13 atoms): 26 s on 8 vCPUs (AMD EPYC).", "r²SCAN+rVV10 search for saddles and their ends in our DFT code, with the learned potential PET-MAD choosing the steps (85 atoms): 3,274 s on 16 vCPUs (Intel Xeon).", "rev-vdW-DF2 single point of a molecule in our DFT code, with a search for lower electronic states (13 atoms): 21 s on 8 vCPUs (AMD EPYC).", "RPBE single point of a molecule in our DFT code, with a search for lower electronic states (13 atoms): 12 s on 8 vCPUs (AMD EPYC).", "HSE06-D3(BJ) single point of a molecule in our DFT code, with a search for lower electronic states (13 atoms): 28 s on 8 vCPUs (AMD EPYC).", "ωB97M-V single point of a molecule in our DFT code, with a search for lower electronic states (13 atoms): 71 s on 8 vCPUs (AMD EPYC).", "rev-vdW-DF2 single point in our DFT code, with a search for lower electronic states (72 atoms): 122 s on 16 vCPUs (Intel Xeon).", "RPBE single point in our DFT code, with a search for lower electronic states (72 atoms): 173 s on 16 vCPUs (AMD EPYC 9755).", "HSE06-D3(BJ) single point in our DFT code, with a search for lower electronic states (72 atoms): 30 s on one H100.", "ωB97M-V single point in our DFT code, with a search for lower electronic states (72 atoms): 83 s on one H100.", "rev-vdW-DF2 single points on 2 structures in our DFT code, with a search for lower electronic states (85 atoms): 280 s on 16 vCPUs (Intel Xeon 6975P-C).", "RPBE single points on 2 structures in our DFT code, with a search for lower electronic states (85 atoms): 383 s on 16 vCPUs (AMD EPYC 9755).", "HSE06-D3(BJ) single points on 2 structures in our DFT code, with a search for lower electronic states (85 atoms): 55 s on one H100.", "ωB97M-V single points on 2 structures in our DFT code, with a search for lower electronic states (85 atoms): 168 s on one H100.", "r²SCAN+rVV10 force constants by finite differences in our DFT code, 3 runs (72 to 85 atoms): 545 to 4,939 s each on 16 vCPUs (AMD EPYC, Intel Xeon).", "r²SCAN+rVV10 force constants by finite differences in our DFT code (13 atoms): 400 s on 8 vCPUs (AMD EPYC)."]}